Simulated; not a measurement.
{"formula": "Bi2GeO5", "space_group": "Pnma", "property": "refractive index and optical absorption", "method": {"name": "r²SCAN by independent particles, moved to HSE06's gap, without excitons, local fields, phonons or spin–orbit coupling", "program": "dft", "known_error": "In our tests on 54 crystals with direct gaps over 1.2 eV, it missed the refractive index measured below the gap by 3% on average, while Abbe numbers were about a quarter too high, and absorption near the edge was often only half the measured."}, "notes": ["If p, d or f levels of Bi form a band edge, spin–orbit coupling mixes them, which can brighten a weak or forbidden transition, though not one that parity forbids, and can shrink the spread between polarisations.", "The onsets share the error of HSE06's gap. In our tests on 56 compounds of Tl, Pb or Bi, HSE06 without spin–orbit coupling missed the measured gap by 0.5 eV on average, and was usually too wide.", "The remaining notes are on the crystal's structure and ground state.", "A real form can lie above another if it is made at high pressure or temperature. DFT can also misrank two forms, as r²SCAN puts rutile above anatase, and hcp Co above bcc.", "With spin–orbit coupling a gap in r²SCAN is usually too narrow, so it needn't be nearer the real one than the gap without."], "caution": "Some of these results are doubtful; see the notes after them.", "values": {"refractive_index_at_long_wavelengths": 2.16, "electronic_permittivity": 4.66, "refractive_index_at_589_nm": 2.23, "refractive_index_at_589_nm_by_polarisation": {"along a": 2.21, "along b": 2.29, "along c": 2.19}, "birefringence_at_long_wavelengths": 0.086, "birefringence_at_589_nm": 0.098, "abbe_number": 24, "onset_of_direct_absorption_at_1_per_μm_eV": 4.29, "onset_above_band_gap_eV": 0.67, "onset_of_direct_absorption_at_10_per_μm_eV": 4.79, "direct_absorption_at_589_nm_per_μm": 0, "efficiency_of_an_ideal_solar_cell_0.5_μm_thick_by_direct_absorption_percent": 0.0}, "structure": {"cell": {"a": 11.172, "b": 3.924, "c": 10.954}, "sites": [["Bi", "4c", 0.0678, 0.25, 0.2123], ["Bi", "4c", 0.1425, 0.25, 0.5448], ["Ge", "4c", 0.2124, 0.25, 0.8569], ["O", "4c", 0.0091, 0.25, 0.3963], ["O", "4c", 0.0636, 0.25, 0.8098], ["O", "4c", 0.2549, 0.25, 0.0148], ["O", "4c", 0.2611, 0.25, 0.369], ["O", "4c", 0.3199, 0.25, 0.7363]], "relaxed_in": "r²SCAN", "starting_structure": "a calculated one from the Materials Project"}, "ground_state": {"method": "r²SCAN", "program": "dft", "energy_above_hull_meV_per_atom": 52, "magnetic_order": "none"}, "notes_on_the_results": {"notes": ["Every transition is moved up by 0.75 eV, which makes the least direct gap 4.17 eV, as in HSE06. The band gap in HSE06 is 3.62 eV, and without phonons nothing is absorbed between the two.", "The transition across r²SCAN's least direct gap, at Γ, is forbidden or nearly so: its Kane energy 2|p|²/m is under 0.01 eV. The first transition at that point whose mean Kane energy is 1 eV or more lies 0.68 eV higher.", "Some polarisation reaches 1 per μm at 4.23 eV, and at 4.35 eV all of them do, a spread of 0.12 eV. By axis, it is first reached at 4.23 eV along a, 4.35 eV along b and 4.33 eV along c.", "Up to 11 eV, the mean ε₂, smoothed by 0.1 eV, has a peak of 7.6 at 6.5 eV.", "Spin–orbit coupling, which is left out, narrows the least direct gap by 0.35 eV, and may move the onsets by as much.", "The remaining notes are on the crystal's structure and ground state.", "Another structure of this formula, one from the Materials Project in space group Cmc2_1, lies 44 meV per atom below the crystal.", "The ground state's band edges weren't searched for again with spin–orbit coupling, so its gap with that may be too wide.", "Without spin–orbit coupling, a wide gap in r²SCAN of an oxide of Bi is typically within about 10% of the measured edge of absorption."]}, "run_times": {"this_property": ["HSE06 single point with band energies (32 atoms, 24 k-points, bands at 4 k-points): 33 s on 32 vCPUs (AMD EPYC).", "r²SCAN single point with independent-particle optics (32 atoms, 40 k-points, 20-point k-mesh for the optics, 249 bands, k·p interpolation between the k-points): 2.8 min on 4 vCPUs (AMD EPYC).", "r²SCAN single point with independent-particle optics (32 atoms, 40 k-points, 1 k-point for the optics, 52 empty bands): 48 s on 4 vCPUs (AMD EPYC).", "Together these used 32 vCPU-minutes."]}}